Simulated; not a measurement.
{"series": "BOCH(CH2N(CH3)2)(CH3)*, on the clean faces of conductors", "what_changes": "the face", "about": "These values are gathered from the members' own records, and the series may have further members that aren't given here. A pair of members is compared in the methods that have both. The methods disagree on it if two put it in opposite orders, each by more than any stated margin, and it's otherwise too close to tell if one is within that margin. Signs are counted likewise. A percentage is null where the mean size is within the margin. Agreement between methods doesn't show that they're right.", "quantities": [{"quantity": "the energy of BH3(g) + H2O(g) + 5 CH4(g) + NH3(g) → BOCH(CH2N(CH3)2)(CH3)* + 8 H2(g), in eV", "methods_and_checks": ["Plane-wave PAW DFT. rev-vdW-DF2 made the structures and vibrations, from starts that learned potentials proposed, and r²SCAN+rVV10, optB88-vdW and RPBE are single points on those structures. optB88-vdW is close kin to rev-vdW-DF2, so their agreement shows little, and RPBE has no dispersion, so it binds large fragments too weakly. A star marks what is adsorbed. Each fragment is alone in its cell on a clean face, where a film that grows is crowded and rough. Energies are electronic, with no zero-point energy unless they say so. Against 9 binding energies of H, O and small molecules on Ru, Rh and Ir, derived from measurements, the mean absolute error was 0.33 eV (29% of the mean size) in rev-vdW-DF2, 0.49 (43%) in r²SCAN+rVV10, 0.33 (29%) in optB88-vdW and 0.29 (25%) in RPBE. In rev-vdW-DF2, all of them were too strong. RPBE's error is mostly that of NH₃ and two alkanes, which it binds too weakly or not at all. In rev-vdW-DF2, 7 differences between them of over 0.2 eV (0.61 on average) were 25% off, and 100% had the right sign. So rev-vdW-DF2 missed our pass mark (0.2 eV and 25%, with differences under 50% off and 85% right in sign). Trends between faces are barely tested. No measured case had a halogen, a precursor or a large ligand, or was on Mo or a compound."], "members": [{"member": "Cu(111)", "rev-vdW-DF2": 2.48, "r²SCAN+rVV10": 2.75, "optB88-vdW": 2.39, "RPBE": 5.11}, {"member": "Ni(111)", "rev-vdW-DF2": 1.16, "r²SCAN+rVV10": 1.64, "optB88-vdW": 1.08, "RPBE": 4.03}], "agreement": {"margin": 0.05, "all methods but RPBE": {"on_each_member's_sign": {"agree": 2, "disagree": 0}, "on_each_pair's_order": {"agree": 1, "disagree": 0}}, "all methods": {"on_each_member's_sign": {"agree": 2, "disagree": 0}, "on_each_pair's_order": {"agree": 1, "disagree": 0}}, "r²SCAN+rVV10 against rev-vdW-DF2": {"on_each_member's_sign": {"agree": 2, "disagree": 0}, "on_each_pair's_order": {"agree": 1, "disagree": 0}, "mean_difference": 0.375, "mean_absolute_difference_as_percent_of_the_mean_size": 20.6, "mean_absolute_difference_in_changes_between_members_as_percent_of_their_mean_size": 15.9}, "optB88-vdW against rev-vdW-DF2": {"on_each_member's_sign": {"agree": 2, "disagree": 0}, "on_each_pair's_order": {"agree": 1, "disagree": 0}, "mean_difference": -0.085, "mean_absolute_difference_as_percent_of_the_mean_size": 4.7, "mean_absolute_difference_in_changes_between_members_as_percent_of_their_mean_size": 0.8}, "RPBE against rev-vdW-DF2": {"on_each_member's_sign": {"agree": 2, "disagree": 0}, "on_each_pair's_order": {"agree": 1, "disagree": 0}, "mean_difference": 2.75, "mean_absolute_difference_as_percent_of_the_mean_size": 151.1, "mean_absolute_difference_in_changes_between_members_as_percent_of_their_mean_size": 18.2}}}]}